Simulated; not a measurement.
{"property": "adsorption energy", "adsorbate": "MeSH", "adsorbate_name": "methanethiol", "adsorbate_formula": "CH4S", "surface": "W(110), with half a layer of O in threefold hollows (2×1)", "series": ["Adsorption of H2S and the thiols, RSH, on W(110), with half a layer of O in threefold hollows (2×1), changing the group R", "Adsorption of MeSH on metals with adsorbed O, changing the metal, with its usual cover of O"], "definition": "The energy of the slab with one adsorbate, less those of the relaxed clean slab and the free adsorbate, so that a negative one means binding. It has no zero-point, thermal or spin–orbit term.", "method": "Plane-wave PAW DFT, with a dipole correction and Gaussian smearing of 0.2 eV, extrapolated to none. r²SCAN+rVV10 relaxed the slabs at a cutoff of 570 eV with a Γ-centred 3×3 mesh. rev-vdW-DF2, vdW-DF2 and RPBE each relaxed the lowest structure and its references again, with no search of its own (so a looser form may be lower in it) and with the slab scaled to its own lattice, at 510 eV (570 for vdW-DF2). The free adsorbate is in a box, at Γ with 0.01 eV of smearing. The DFT code's cutoffs are the middle of a smooth edge, and its single points have its search for lower electronic states. The slab's runs have no spin.", "slab": "The slab was cut from the bulk crystal, with 4 atomic layers. The lowest 2 are held at the bulk's places. Its cell has 64 W and 8 O, and one adsorbate on one side, which is 0.88 per nm².", "search": "The learned potential PET-MAD with D3 and another learned potential proposed poses from 208 starts and 48 further moves. DFT took a few steps in 11 trials, and went on to relax 6. The search was for the whole molecule, and didn't look for its reactions, whose products may lie much lower. Starts were put in contact, so a barrier may lie between the gas and a structure here.", "known_errors": "This sort of face wasn't checked against measurements. On others r²SCAN+rVV10 mostly bound small adsorbates too strongly, with mean errors of 23% for atoms, radicals and CO on bare metals, 31% for other molecules there and 41% on bare conducting compounds. Against the RPA on its own structures, on Cu, Ru, Mo and TiN, r²SCAN+rVV10 bound molecules more strongly by 0.42 eV on average (44%, in 38 cases), and atoms and radicals by 0.45 eV (12%, in 17). rev-vdW-DF2 did so by 21% and 13%. In 70 random cases, two searches that were at least as thorough as this one differed by over 0.05 eV in five (by up to 1.2 eV, or about 50%), and in a sixth only one of them found a minimum with the molecule whole. So a lower structure is missed in a few per cent or more. In 25 cases, 1.3 to 2 times the area moved the energy by 0.02 eV on average (1%), and 0.19 at most. On ten metallic faces two more held layers moved CO's and O's energies by 0.06 eV on average (2%), and by 0.13 at most.", "adsorption_energy_eV": {"r²SCAN+rVV10": -1.16, "rev-vdW-DF2": -1.01, "vdW-DF2": -0.71, "RPBE": -0.21}, "agreement": "The 4 functionals agree on the sign. They span 0.95 eV, or 82% of r²SCAN+rVV10's value.", "lower_product_from_another_start": {"about": "So in r²SCAN+rVV10 the whole adsorbate is at best metastable. The barrier to this wasn't calculated and may be high, and other products may lie lower.", "binding": "It is split into CH3S (bonded to the surface's W) and H (bonded to the surface's W). Within the adsorbate 1 S–H bond opened.", "energy_from_the_same_zero_eV": {"r²SCAN+rVV10": -2.48, "rev-vdW-DF2": -2.24, "vdW-DF2": -1.47, "RPBE": -1.43}}, "in_r²SCAN+rVV10": {"geometry": {"about": "A bond here is a distance within 0.4 Å of the sum of two covalent radii, or 0.3 Å with H.", "binding": "Its S is bonded to 2 W of the surface.", "bonds_to_the_surface": {"adsorbate S (which had bonds to 1 C and 1 H) to surface W (which had 1 O among its neighbours)": {"ang": [2.45], "bond_index_ICOBI": [0.4]}, "adsorbate S (which had bonds to 1 C and 1 H) to surface W (which had 2 O among its neighbours)": {"ang": [2.47], "bond_index_ICOBI": [0.42]}}, "height_of_its_lowest_S_over_the_outermost_O_ang": 0.96, "its_most_changed_bonds_free_and_adsorbed_ang": {"S–H": [[1.342, 1.362]], "C–H": [[1.087, 1.089], [1.088, 1.089], [1.088, 1.089]], "S–C": [[1.813, 1.814]]}, "angles_free_and_adsorbed_deg": {"at its bonded S": [[97.0], [99.7]]}, "largest_move_in_the_slab_but_for_H_ang": {"O": 0.13}, "shortest_distance_to_its_periodic_images_ang": 8.07}, "parts_of_the_energy_eV": {"straining_the_slab": 0.21, "straining_the_adsorbate": 0.05, "joining_the_two_in_those_shapes": -1.42}, "rVV10's_term_within_the_whole_eV": -0.37, "bader_charges_e": {"net_on_the_adsorbate's_atoms": 0.01, "at_its_closest_bonds_before_and_after": {"surface W (which had 1 O among its neighbours)": [0.38, 0.52], "adsorbate S (which had bonds to 1 C and 1 H)": [0.02, -0.15], "surface W (which had 2 O among its neighbours)": [0.64, 0.76]}}, "dipole_of_the_free_adsorbate_debye": 1.59, "work_function_clean_and_covered_eV": [5.13, 4.1], "d_band_centre_of_the_clean_site_from_the_fermi_level_eV": {"W": -0.18}, "vibrations": {"about": "Harmonic and unscaled. The slab is fixed but for atoms bonded to the adsorbate (unless 6.5 or more times as heavy as their partner), so some modes are partly the slab's. The zero-point change is with all of it fixed. The adsorbed list has only modes with over 12% of their kinetic energy on the adsorbate. Modes against the surface are rough, and those under 100 cm⁻¹ aren't listed.", "free_per_cm": [3139, 3135, 3045, 2685, 1483, 1469, 1348, 1098, 976, 801, 710, 241], "adsorbed_per_cm": [3147, 3143, 3033, 2454, 1450, 1444, 1323, 1052, 955, 848, 685, 486, 258, 250, 209, 203, 151, 137, 132, 126, 122], "change_of_zero_point_energy_on_adsorption_eV": 0.05}, "other_relaxed_structures": [{"binding": "Its S is bonded to 1 W of the surface. It donates 1 hydrogen bond.", "closest_bonds": ["adsorbate S (which had bonds to 1 C and 1 H) to surface W (which had 1 O among its neighbours), 2.57 Å"], "energy_from_the_same_zero_eV": -1.15}, {"binding": "Its S is bonded to 1 W of the surface.", "closest_bonds": ["adsorbate S (which had bonds to 1 C and 1 H) to surface W (which had 1 O among its neighbours), 2.54 Å"], "energy_from_the_same_zero_eV": -1.14}, {"binding": "Its S is bonded to 2 W of the surface.", "closest_bonds": ["adsorbate S (which had bonds to 1 C and 1 H) to surface W (which had 1 O among its neighbours), 2.53 Å", "adsorbate S (which had bonds to 1 C and 1 H) to surface W (which had 2 O among its neighbours), 2.92 Å"], "energy_from_the_same_zero_eV": -1.11}], "structure": {"about": "In Å, from the slab's nearest atom, with z along the outward normal.", "cell_ang": [[10.951, 0.0, 0.0], [-3.65, 10.325, 0.0], [0.0, 0.0, 29.0]], "adsorbate": ["C -1.47 1.45 3.28", "S -1.27 0.09 2.09", "H -0.84 2.27 2.94", "H -2.52 1.74 3.30", "H -1.14 1.09 4.25", "H -1.52 -0.97 2.91"], "nearest_atoms_of_the_slab": ["W 0.00 0.00 0.00", "W -2.65 -0.07 0.05", "O 0.52 3.41 1.12", "O -3.20 -1.84 1.14", "O -4.12 0.86 1.14", "O 1.53 0.86 1.15", "W -0.93 2.63 -0.11", "W -1.75 -2.69 -0.03", "W -3.57 2.49 -0.03", "O -4.98 3.42 1.12", "O -2.24 -4.34 1.11"]}}, "as_the_other_functionals_relaxed_it": {"rev-vdW-DF2": {"lattice_longer_by_percent": 0.3, "bond_from_its_S_to_W_ang": 2.46}, "vdW-DF2": {"lattice_longer_by_percent": 2.7, "binding": "Its S is bonded to 1 W of the surface.", "bond_from_its_S_to_W_ang": 2.75}, "RPBE": {"lattice_longer_by_percent": 1.1, "bond_from_its_S_to_W_ang": 2.49}}, "orbital_levels_from_the_vacuum_eV": {"about": "An empty level within 1.2 eV of the vacuum is left out.", "r²SCAN+rVV10": {"free_adsorbate": {"highest_filled": -5.79}}}, "runs_below": "They are those on the slab with its adsorbate, and any that ran out of memory. The references' had like inputs, and are left out with their warnings. The first steps were stopped after six on purpose, which the DFT code can call a failure.", "run_times": ["relaxations with a learned potential, and not DFT (78 atoms): 19 s on one shared H100.", "search for poses with the learned potential PET-MAD-S 1.6.0 and D3 (78 atoms): 687 s on 16 vCPUs (AMD EPYC).", "r²SCAN+rVV10 first steps from several poses in the DFT code, 4 runs (78 atoms): 475 to 2,837 s each on 8 vCPUs (AMD EPYC, Intel Xeon).", "r²SCAN+rVV10 relaxation, 5 runs (78 atoms): 284 to 3,531 s each on 8 vCPUs (AMD EPYC, Intel Xeon).", "r²SCAN+rVV10 forces at displaced structures, for vibrations, in the DFT code (78 atoms): 6,720 s on 8 vCPUs (AMD EPYC).", "r²SCAN+rVV10 single point, 5 runs (78 atoms): 244 to 653 s each on 16 vCPUs (AMD EPYC, Intel Xeon).", "run in the DFT code that needed more memory, 3 runs: 150 to 581 s each on 8 vCPUs (AMD EPYC, Intel Xeon).", "rev-vdW-DF2 relaxation, 2 runs (78 atoms): 330 to 789 s each on 8 vCPUs (AMD EPYC, Intel Xeon).", "rev-vdW-DF2 single point, 2 runs (78 atoms): 79 to 108 s each on 16 vCPUs (AMD EPYC, Intel Xeon).", "vdW-DF2 relaxation, 2 runs (78 atoms): 697 to 998 s each on 16 vCPUs (AMD EPYC, Intel Xeon).", "vdW-DF2 single point, 2 runs (78 atoms): 183 to 197 s each on 16 vCPUs (Intel Xeon).", "RPBE relaxation, 2 runs (78 atoms): 701 to 1,725 s each on 8 vCPUs (AMD EPYC, Intel Xeon).", "RPBE single point, 2 runs (78 atoms): 69 to 94 s each on 16 vCPUs (AMD EPYC)."]}